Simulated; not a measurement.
{"formula": "Hg2RhF8", "space_group": "P-1", "property": "band gap", "method": {"name": "HSE06, without phonons or spin–orbit coupling", "program": "dft", "known_error": "In our one test on a magnet of a 4d or 5d metal HSE06's gap was about 2 eV wider than the measured one, and in 44 magnetic insulators of 3d metals it missed by 0.7 eV on average."}, "notes": ["The least direct gap is taken within one spin.", "HSE06's band edges were sought on its k-mesh, at points where the ground state's bands lie at or near their edges, and where its own levels pointed to a narrower gap. So a place that symmetry doesn't fix is usually taken from those bands, and is only rough.", "Spin–orbit coupling, which is left out, may change this gap.", "An atomic sphere holds only a third to three quarters of a 4d or 5d ion's spin.", "Coordinates of k are in the reciprocal axes of the conventional cell.", "The remaining notes are on the crystal's structure and ground state.", "The magnetic orders were compared without spin–orbit coupling, which is strong on Rh, and can change which is lowest.", "r²SCAN can choose the wrong magnetic order, or give one to a crystal that really has none."], "caution": "The crystal's structure or ground state is in some doubt; see the notes after the results.", "structure": {"cell": {"a": 4.597, "b": 5.914, "c": 6.136, "alpha": 76.16, "beta": 72.96, "gamma": 76.63}, "sites": [["Hg", "2i", 0.3612, 0.3503, 0.3337], ["Rh", "1a", 0, 0, 0], ["F", "2i", 0.1922, 0.608, 0.575], ["F", "2i", 0.2453, 0.6805, 0.0271], ["F", "2i", 0.2546, 0.1114, 0.1269], ["F", "2i", 0.2658, 0.0543, 0.696]], "relaxed_in": "r²SCAN", "starting_structure": "a calculated one from the Alexandria database"}, "values": {"band_gap_eV": 2.32, "gap_type": "indirect", "valence_top_at": "near k = (0.4, 0.25, 0.25)", "conduction_bottom_at": "zone-boundary point k = (0.5, 0.5, 0)", "least_direct_gap_eV": 2.36, "least_direct_gap_at": "zone-boundary point k = (0.5, 0.5, 0)", "band_gap_with_spin_orbit_eV": null, "sizes_of_the_largest_moments_within_atomic_spheres_μB": {"Rh": 0.6}}, "ground_state": {"method": "r²SCAN", "program": "dft", "energy_above_hull_meV_per_atom": 0, "band_gap_eV": 0.55, "band_gap_with_spin_orbit_eV": 0.54, "magnetic_order": "ferromagnetic", "kind_of_order_is_decided_in_this_method": false}, "notes_on_the_results": {"notes": ["Both edges belong to the minority spin.", "HSE06 with spin–orbit coupling isn't set up here for magnets. The change that the coupling makes in r²SCAN would leave a gap of 2.31 eV, but what it does to this partly filled shell there needn't hold in HSE06.", "The remaining notes are on the crystal's structure and ground state.", "The crystal's relaxation began in space group C2/m with 11 atoms in the primitive cell, and didn't keep that symmetry.", "The magnetic order is undecided, since the lowest states are too close to rank with confidence.", "The gap depends on the order: in r²SCAN and on the same k-points, another state, with opposed spins and no net moment, has a gap that is 0.07 eV wider."]}, "run_times": {"this_property": ["HSE06 single point with band energies (11 atoms, 60 k-points, bands at 8 k-points, spin-polarised): 97 s on 16 vCPUs (Intel Xeon)."]}}